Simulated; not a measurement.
{"material": "amorphous Ta₆₁Ti₂₆Al₁₃ oxide", "family": "optical oxide films and glasses", "design": {"base": "Ta", "second": "Al", "second_percent": 13, "third": "Ti", "third_percent": 26, "fourth": null, "fourth_percent": 0}, "nominal_atomic_percent": {"Al": 4.01, "O": 69.14, "Ta": 18.83, "Ti": 8.02}, "method": "One cell of this glass, which learned potentials quenched from the melt and DFT then relaxed. One cell's values scatter about the glass's. Springs kept the hot anions from pairing. So fast a quench leaves more disorder than a real glass has, and the composition may really crystallise or unmix. VASP then calculated the cells in r²SCAN+rVV10 at one k-point, without spin. A cell counts as relaxed if no force is over 0.15 eV/Å. A learned potential proposes how the ions follow a strain or a field, and directions in which it slides are pinned. That can leave one cell's modulus a fifth too high. The moduli are Voigt's averages, an upper bound. Neighbours are counted within 1.32 times the cation's usual distance to its three nearest anions, and their means are over the cations. The mean bond length averages each kind of bond's median. The formation energy is from the elements' crystals and molecules, whose runs had their own cutoff and k-meshes, with no correction. The electrons' responses are plain r²SCAN's. The spectrum is of independent electrons on a finer mesh, with the empty bands raised by HSE06's shift. Tauc's line is fitted where α is 30,000 to 200,000 per cm, and no gap is given where it ends well below the cells' lowest transitions. The index is at 633 nm, from ε∞ in a finite field, with that spectrum's dispersion.", "check_against_measurements": {"summary": "Against measurements on dense films and bulk glasses of oxides and oxynitrides, this method's mean error, and its root-mean-square error in a change, were: density 1% low and 5% (45 cases); Young's modulus 18% low and 21% (29 cases); index 1% high and 3% (34 cases); dielectric constant κ 3% low and 37% (76 cases); Tauc gap 13% low and 23% (31 cases, and 1 with no value). Over amorphous materials of all sorts, they were 1% high and 2% for 50 bond lengths, and 1% high and 13% for 53 coordination numbers. No formation energy or thermal conductivity was compared.", "properties": {"density": {"bar": "met", "least_change_taken_as_resolved": "12%"}, "Young's modulus": {"bar": "missed, with an error in a change of 21% (23% among films), against a bar of 11% and 64% for predicting no change", "least_change_taken_as_resolved": "26%"}, "refractive index": {"bar": "missed, with an error in a change of 4.1% among films, against a bar of 3.5% and 19% for predicting no change", "least_change_taken_as_resolved": "7%"}, "dielectric constant κ": {"bar": "missed, with an error in a change of 37% (45% among films), against a bar of 15% and 90% for predicting no change", "least_change_taken_as_resolved": "57%"}, "Tauc gap": {"bar": "missed, with an error in a change of 23%, against a bar of 9% and 39% for predicting no change", "least_change_taken_as_resolved": "26%"}, "mean bond length": {"bar": "missed, with an error in a change of 2.7% among films, against a bar of 2% and 22% for predicting no change", "least_change_taken_as_resolved": "4%"}, "mean coordination number": {"bar": "missed, with an error in a change of 13% (15% among films), against a bar of 10% and 69% for predicting no change", "least_change_taken_as_resolved": "17%"}}}, "atoms_in_the_cell": {"Al": 4, "O": 67, "Ta": 18, "Ti": 8}, "density_g_per_cm3": 6.368, "youngs_modulus_gpa": 81.187, "mean_coordination": 5.267, "mean_bond_length_angstrom": 1.905, "formation_energy_ev_per_atom": -3.098, "static_dielectric_constant": 18.576, "refractive_index": 2.117, "tauc_gap_ev": 4.491, "bulk_modulus_gpa": 69.747, "shear_modulus_gpa": 31.082, "electronic_dielectric_constant": 4.289, "hse06_gap_between_levels_at_gamma_ev": 4.422, "failures": [], "structure_from_the_learned_potential": {"cubic_cell_side_angstrom": 10.782, "positions_angstrom": {"Al": [[0.353, 2.61, 0.571], [3.803, 3.892, 6.876], [5.977, 6.715, 2.332], [7.599, 1.242, 2.337]], "O": [[1.842, 0.727, 5.68], [6.993, 2.471, 1.264], [6.939, 4.982, 5.591], [6.97, 8.795, 0.68], [5.187, 6.161, 3.852], [2.212, 0.24, 8.583], [5.988, 0.332, 0.009], [8.619, 7.197, 10.001], [5.043, 0.745, 8.147], [9.826, 8.396, 1.86], [10.606, 2.524, 2.239], [6.539, 10.657, 2.775], [10.244, 5.821, 1.225], [3.666, 4.175, 5.164], [3.8, 4.988, 9.749], [2.813, 7.561, 8.855], [5.051, 5.084, 7.421], [4.263, 0.667, 5.302], [10.597, 1.336, 8.012], [5.498, 5.576, 1.12], [1.494, 8.156, 2.507], [2.478, 6.658, 4.521], [3.933, 10.771, 2.337], [9.435, 4.731, 3.768], [8.665, 9.076, 6.283], [0.077, 9.22, 7.866], [1.364, 7.183, 6.785], [8.776, 0.268, 1.435], [5.572, 2.919, 6.654], [5.721, 2.894, 3.875], [6.982, 0.536, 5.622], [7.111, 6.552, 7.541], [2.562, 5.087, 7.536], [3.105, 5.19, 2.646], [4.879, 8.112, 2.225], [0.052, 3.716, 7.375], [9.954, 3.274, 10.192], [8.591, 4.627, 8.622], [1.113, 9.157, 10.476], [10.088, 1.589, 5.35], [6.642, 8.151, 4.918], [6.261, 3.763, 9.319], [6.885, 9.405, 8.581], [2.855, 6.773, 0.862], [0.337, 5.731, 9.435], [4.398, 7.21, 6.475], [0.844, 9.057, 5.214], [9.397, 9.99, 9.823], [1.16, 10.748, 3.201], [9.89, 6.43, 6.978], [9.135, 9.963, 3.887], [7.941, 1.526, 8.905], [4.001, 9.368, 0.052], [5.444, 7.079, 9.488], [1.692, 3.74, 0.51], [0.594, 1.039, 10.704], [7.676, 6.756, 2.628], [7.938, 4.842, 0.467], [2.793, 2.48, 7.209], [3.256, 9.55, 6.867], [8.189, 2.198, 3.763], [3.309, 9.003, 4.192], [10.119, 7.422, 4.249], [8.135, 3.058, 6.722], [4.413, 3.391, 1.287], [2.906, 2.177, 3.373], [0.884, 3.392, 4.896]], "Ta": [[5.347, 9.919, 1.382], [8.755, 9.402, 0.648], [2.804, 8.058, 5.877], [9.34, 2.704, 8.486], [6.835, 2.361, 5.371], [0.082, 9.254, 3.432], [0.703, 5.482, 7.674], [3.08, 7.303, 2.907], [0.53, 10.575, 9.326], [3.453, 0.655, 7.154], [6.948, 4.545, 7.531], [9.436, 6.36, 2.837], [3.188, 4.762, 0.691], [10.339, 8.192, 6.465], [4.02, 3.64, 3.487], [10.088, 2.931, 3.935], [2.988, 0.319, 3.944], [6.307, 3.939, 0.397]], "Ti": [[9.383, 5.54, 10.354], [4.1, 6.324, 8.512], [0.786, 2.109, 6.255], [5.926, 6.564, 5.479], [7.072, 7.66, 9.007], [2.659, 8.27, 10.491], [7.649, 9.694, 4.942], [6.527, 0.326, 9.07]]}}, "structure_relaxed_by_dft": {"cubic_cell_side_angstrom": 10.792, "positions_angstrom": {"Al": [[0.362, 2.642, 0.553], [3.83, 3.882, 6.883], [5.975, 6.699, 2.361], [7.568, 1.302, 2.35]], "O": [[1.845, 0.726, 5.698], [6.989, 2.528, 1.252], [6.961, 4.791, 5.548], [6.967, 8.786, 0.848], [5.262, 5.972, 3.844], [2.179, 0.227, 8.555], [6.013, 0.304, 0.039], [8.606, 7.196, 9.924], [5.041, 0.754, 8.203], [9.792, 8.424, 1.902], [10.656, 2.551, 2.229], [6.466, 10.774, 2.777], [10.24, 5.853, 1.207], [3.651, 4.18, 5.18], [3.89, 4.997, 9.761], [2.919, 7.593, 8.83], [5.094, 5.099, 7.354], [4.267, 0.66, 5.311], [10.563, 1.321, 8.001], [5.482, 5.621, 1.095], [1.422, 8.176, 2.54], [2.505, 6.673, 4.526], [3.873, 10.751, 2.327], [9.49, 4.755, 3.775], [8.579, 8.958, 6.408], [0.038, 9.233, 7.853], [1.367, 7.211, 6.8], [8.768, 0.291, 1.508], [5.557, 2.883, 6.68], [5.7, 2.857, 3.887], [7.018, 0.539, 5.646], [7.165, 6.517, 7.328], [2.614, 5.111, 7.553], [3.073, 5.238, 2.634], [4.86, 8.094, 2.318], [0.068, 3.703, 7.422], [9.964, 3.354, 10.223], [8.607, 4.648, 8.613], [1.12, 9.187, 10.476], [10.105, 1.588, 5.334], [6.622, 8.085, 4.893], [6.273, 3.747, 9.285], [6.899, 9.429, 8.621], [2.83, 6.819, 0.848], [0.353, 5.788, 9.418], [4.431, 7.198, 6.421], [0.835, 9.08, 5.222], [9.39, 10.002, 9.868], [1.121, 0.004, 3.226], [9.928, 6.387, 6.941], [9.078, 9.945, 3.99], [7.969, 1.524, 9.028], [4.035, 9.333, 0.066], [5.607, 7.02, 9.363], [1.705, 3.767, 0.481], [0.548, 1.076, 10.663], [7.68, 6.708, 2.653], [7.906, 4.895, 0.413], [2.801, 2.49, 7.223], [3.309, 9.558, 6.883], [8.198, 2.246, 3.766], [3.27, 9.04, 4.209], [10.099, 7.453, 4.29], [8.151, 2.992, 6.803], [4.412, 3.434, 1.294], [2.941, 2.216, 3.382], [0.885, 3.404, 4.922]], "Ta": [[5.347, 9.919, 1.428], [8.724, 9.44, 0.695], [2.832, 8.078, 5.891], [9.345, 2.701, 8.526], [6.834, 2.384, 5.373], [0.041, 9.305, 3.462], [0.726, 5.48, 7.668], [3.032, 7.354, 2.897], [0.492, 10.579, 9.311], [3.466, 0.667, 7.168], [6.98, 4.508, 7.527], [9.452, 6.388, 2.841], [3.189, 4.811, 0.681], [10.34, 8.172, 6.44], [4.048, 3.714, 3.495], [10.11, 2.945, 3.921], [2.974, 0.362, 3.946], [6.276, 3.973, 0.361]], "Ti": [[9.395, 5.54, 10.353], [4.149, 6.307, 8.493], [0.773, 2.103, 6.267], [5.97, 6.473, 5.482], [7.184, 7.647, 8.809], [2.668, 8.298, 10.458], [7.63, 9.652, 5.059], [6.536, 0.334, 9.114]]}}, "run_times": ["melt and quench on the learned potential PET-MAD-S 1.6 (with VASP's single points, to correct its pressure), 6 runs (97 to 104 atoms): 5,320 to 9,472 s each on 4 vCPUs (AMD EPYC).", "r²SCAN+rVV10 relaxation in VASP, 6 runs (97 to 104 atoms): 304 to 1,358 s each on 16 vCPUs (AMD EPYC, Intel Xeon).", "r²SCAN response to a field in VASP, 4 runs (97 to 104 atoms): 630 to 1,826 s each on 16 vCPUs (AMD EPYC, Intel Xeon).", "r²SCAN+rVV10 force constants in VASP, 4 runs (97 to 104 atoms): 396 to 797 s each on 16 vCPUs (AMD EPYC, Intel Xeon).", "r²SCAN+rVV10 elastic constants in VASP, 6 runs (97 to 104 atoms): 665 to 1,776 s each on 16 vCPUs (AMD EPYC).", "HSE06 levels in VASP, 4 runs (97 to 104 atoms): 149 to 283 s each on 16 vCPUs (AMD EPYC, Intel Xeon).", "r²SCAN optical spectrum in VASP, 4 runs (97 to 104 atoms): 420 to 1,154 s each on 16 vCPUs (AMD EPYC)."]}